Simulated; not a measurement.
{"step": "NH2* + O* → NH* + OH*", "face": "CsCl-type RuSi(110)", "about": "Part of a network of reactions for the thermal atomic layer deposition of RuSi on itself. The slab was cut from the crystal at rev-vdW-DF2's lattice (a = 2.931 Å), and is 6.3 Å thick, with its lowest 50% of atoms held and Ru and Si outermost. In rev-vdW-DF2 it had the lowest surface energy of 8 endings of 5 low-index faces that aren't polar, each in its smallest cell, at chemical potentials midway between those of the film's equilibria with its two neighbouring solids. In rev-vdW-DF2's tests of this slab with Cl, CO and an adatom, a finer k-mesh than the energies' moved an energy of adsorption by up to 0.03 eV (1.5%), a wider cell (where the site was the same) by 0.02 eV (1.1%), and more held layers by 0.04 eV (2.2%), where the percentages are of those energies' mean size. The film is taken to be this form of the crystal, though it may grow in another, or be amorphous.", "method": "Plane-wave PAW DFT in our DFT code. rev-vdW-DF2 made the structures and vibrations, from starts that learned potentials proposed, and r²SCAN+rVV10, optB88-vdW and RPBE are single points on those structures. optB88-vdW is close kin to rev-vdW-DF2, so their agreement shows little, and RPBE has no dispersion, so it binds large fragments too weakly. A star marks what is adsorbed. Each fragment is alone in its cell on a clean face, where a film that grows is crowded and rough. Energies are electronic, with no zero-point energy unless they say so. The slab is Ru32Si32, with its lowest 32 atoms held, in a cell of 0.97 nm² by 22.5 Å, with a dipole correction. Its k-mesh is 2×2 shifted for structures and 3×3 for energies, which are extrapolated from a Gaussian smearing of 0.2 eV. Each energy had a search for lower electronic states. rev-vdW-DF2's also tested for a magnet, and the other methods have spin only where it found one. Wavenumbers are with the slab held still, so by the reduced mass the stretch of a bond to one of its atoms is too low, by up to about half where that atom is much the lighter. Reactants and products are each at their lowest found, and apart, from runs that aren't among those timed here. Atoms count as bonded within 1.22 times the sum of their covalent radii plus 0.1 Å, and hollows of different stacking aren't told apart.", "search": "The learned potential PET-MAD began 18 scans and 40 guesses with the bonds half made, and refined the lowest, which it also tried at 24 other places. Another learned potential climbed from 32 copies of the lowest tops. DFT tried 2 of the lowest paths, and a lower one may exist. Moves between sites and conformers are taken to be faster than the step. One calculator jumped between all these structures, which is the likely cause of any warning on its trajectory's energy.", "known_errors": ["Against 15 barriers of small molecules on Ru, Rh, Ir and NiAl, derived from measurements (three are those of functionals that match molecular beams, one of them RPBE), the mean absolute error was 0.41 eV (46% of the mean size) in rev-vdW-DF2, 0.50 (55%) in r²SCAN+rVV10, 0.35 (39%) in optB88-vdW and 0.16 (18%) in RPBE. On average rev-vdW-DF2 put the 7 from the gas 0.56 eV (77%) too low, the 5 splittings on the surface 0.29 eV (31%) too low and the 3 recombinations 0.28 eV (22%) too high. In rev-vdW-DF2, 29 differences between them of over 0.2 eV (0.87 on average) were 58% off, and 86% had the right sign. So rev-vdW-DF2 missed our pass mark (0.2 eV and 25%, with differences under 50% off and 85% right in sign). RPBE met it. Trends between faces are barely tested. No measured case had a halogen, a precursor or a large ligand, or was on Mo or a silicide.", "A random 162 steps were searched again on PET-MAD alone, about three times as hard and from another seed. In rev-vdW-DF2 its top was over 0.1 eV lower (about 14% of a typical barrier) in 24, and that much higher in 11. Only 10 of the lower ones were converged saddles that lead to the products, and those were at most 0.5 eV lower.", "As a test of the program alone, VASP made r²SCAN+rVV10 single points on the same structures for 1099 steps of smaller fragments without spin. Its barriers differed from our DFT code's by a mean 0.004 eV (0.6% of their mean size), and by at most 0.03."], "outcome": "The top is a saddle that was converged on DFT's forces, with a negative curvature along its mode. DFT relaxations from its two sides gave the structures before and after it. Those could stop at 0.05 eV/Å, so either may be a shelf and no true minimum.", "top_above_the_reactants_eV": {"rev-vdW-DF2": 0.7, "r²SCAN+rVV10": 0.66, "optB88-vdW": 0.8, "RPBE": 0.74, "range": "0.14 eV, 19% of their mean size (0.14 eV without RPBE)"}, "reaction_energy_eV": {"rev-vdW-DF2": 0.03, "r²SCAN+rVV10": 0.1, "optB88-vdW": -0.03, "RPBE": -0.09, "range": "0.19 eV, of values near zero (0.13 eV without RPBE)", "signs": "differ, but only by RPBE's"}, "rates": {"about": "By transition-state theory, at kT/h over the highest in free energy of the top and the two sides, with no tunnelling, diffusion or count of equivalent paths. Where two fragments meet, a constant is per site, and is to be multiplied by both coverages. The adsorbate's atoms vibrate harmonically on a rigid slab, with imaginary modes and those under 50 cm⁻¹ raised to that, which understates the entropy of what is loosely bound.", "°C": [200, 300, 400], "forward": {"rev-vdW-DF2_zero_point_change_to_the_top_eV": -0.14, "rev-vdW-DF2_prefactor_over_the_top_at_300_°C_per_s": "5.6e+12", "log10_rate_constant_per_s": {"rev-vdW-DF2": [6.8, 7.9, 8.6], "r²SCAN+rVV10": [7.2, 8.2, 8.9], "optB88-vdW": [5.8, 7.0, 7.9], "RPBE": [6.4, 7.5, 8.3], "range": [1.4, 1.2, 1.0], "range_without_RPBE": [1.4, 1.2, 1.0]}}, "backward": {"rev-vdW-DF2_zero_point_change_to_the_top_eV": -0.1, "rev-vdW-DF2_prefactor_over_the_top_at_300_°C_per_s": "1.3e+12", "log10_rate_constant_per_s": {"rev-vdW-DF2": [6.0, 7.1, 7.8], "r²SCAN+rVV10": [7.2, 8.1, 8.6], "optB88-vdW": [4.3, 5.7, 6.6], "RPBE": [4.4, 5.7, 6.7], "range": [2.9, 2.4, 2.0], "range_without_RPBE": [2.9, 2.4, 2.0]}}}, "in_rev-vdW-DF2": {"apart": {"NH2*": "N to 1 Ru and 1 Si", "O*": "O to 2 Ru and 1 Si", "NH*": "N to 2 Ru and 1 Si", "OH*": "O to 1 Si"}, "along_the_path": {"before": {"eV_against_the_top_on_the_structures_mesh": -0.79, "parting_N1–H2_Å": 1.03, "forming_H2–O4_Å": 2.18, "bonded": "N to 1 Ru and 1 Si; O to 2 Ru and 1 Si"}, "top": {"eV_against_the_top_on_the_structures_mesh": 0.0, "parting_N1–H2_Å": 1.35, "forming_H2–O4_Å": 1.18, "bonded": "N to 1 Ru and 1 Si; O to 1 Ru and 1 Si"}, "after": {"eV_against_the_top_on_the_structures_mesh": -0.44, "parting_N1–H2_Å": 2.45, "forming_H2–O4_Å": 0.98, "bonded": "N to 2 Ru and 1 Si; O to 1 Si"}}, "at_the_top": {"bonds_to_the_slab_Å": {"N1–Si(s)": [1.77], "N1–Ru(s)": [2.18], "O4–Si(s)": [1.7], "O4–Ru(s)": [2.27]}, "own_bonds_Å": {"N1–H2": 1.35, "N1–H3": 1.02, "H2–O4": 1.18}, "bader_charge_e": -1.93, "bader_charges_e": {"N1": -1.52, "H2": 0.54, "H3": 0.38, "O4": -1.33}, "work_function_eV": {"clean": 5.14, "with_it": 4.93}, "d_band_centre_of_the_bonded_atoms_when_clean_eV": -1.33, "largest_move_of_a_slab_atom_Å": 0.24, "wavenumbers_cm-1": "1018i 229 278 363 574 612 649 712 811 1225 1515 3393", "structure_Å": "N1 0.00 0.00 1.28; H2 -0.07 1.30 1.63; H3 -0.11 -0.66 2.05; O4 -0.13 2.44 1.36; Si(s) -1.17 0.11 -0.05; Ru(s) 1.67 -0.03 -0.12; Si(s) 0.90 2.49 0.01; Ru(s) -1.84 2.59 -0.13"}}, "notes_on_the_results": {"doubts": ["The minimum just before the top, with the reactants side by side, lies 0.12 eV below them apart, so the barrier from there is that much higher."]}, "run_times": ["a search for a fragment's poses with the learned potential PET-MAD (67 atoms): 80 s on 16 vCPUs (Intel Xeon).", "a search for a step's saddles with the learned potential PET-MAD (68 atoms): 843 s on 16 vCPUs (AMD EPYC).", "rev-vdW-DF2 search for a saddle and its ends in our DFT code, with the learned potential PET-MAD choosing the steps (68 atoms): 528 s on 16 vCPUs (AMD EPYC).", "rev-vdW-DF2 relaxation of a slab in our DFT code (64 atoms): 22 s on 16 vCPUs (AMD EPYC).", "rev-vdW-DF2 single point on a slab in our DFT code, with a search for lower electronic states, 3 runs (64 to 68 atoms): 13 to 175 s each on 16 vCPUs (AMD EPYC).", "r²SCAN+rVV10 single point on a slab in our DFT code, with a search for lower electronic states, 2 runs (64 to 68 atoms): 57 to 93 s each on 16 vCPUs (AMD EPYC).", "optB88-vdW single point on a slab in our DFT code, with a search for lower electronic states, 2 runs (64 to 68 atoms): 25 to 36 s each on 16 vCPUs (AMD EPYC).", "RPBE single point on a slab in our DFT code, with a search for lower electronic states, 2 runs (64 to 68 atoms): 15 to 32 s each on 16 vCPUs (AMD EPYC).", "searches for saddles and their ends with a learned potential, and not DFT (68 atoms): 20 s on one shared H100.", "rev-vdW-DF2 force constants of an adsorbate by finite differences in our DFT code (68 atoms): 355 s on 16 vCPUs (Intel Xeon)."]}